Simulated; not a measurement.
{"formula": "Hf3NbSn2C2", "space_group": "P3m1", "property": "optical response and colour of a metal", "method": {"name": "r²SCAN", "program": "dft", "known_error": "In our tests on 21 metals, its reflectance near 633 nm missed the measured one by 4 percentage points in the median, but by 19 to 28 in copper, TiN and AuAl₂, and in an earlier test by 38 in VN."}, "notes": ["The spectrum is that of independent particles, without local fields or spin–orbit coupling. The free electrons' damping isn't calculated, but taken as 0.1 eV. The transitions between bands are smeared by 0.1 eV, and their lifetimes, which would smooth peaks and dips, are left out.", "A reflectance is a flat surface's at normal incidence, and the colour is that of its mirror reflection in daylight. They and ε are means over polarisations. The film is free-standing and has that mean ε, and the sunlight is AM1.5G. The sphere is far smaller than the wavelength, and a value for a range is a mean over photon energy.", "The lowest plasmon is taken as the first energy at which ε₁ rises through zero with an ε₂ under 2, or under 5 if that zero is sharp. The strongest peak of energy loss can lie far higher. Over 8 eV ε₁ often grazes zero, so the plasmon can be many eV wide, and another zero could have counted. Its energy hasn't been tested against measurement.", "The remaining notes are on the crystal's structure and ground state.", "r²SCAN puts grey tin, the reference for Sn, about 0.1 eV per atom too far below white tin, the metal (against the real difference in Mehl et al., arXiv:2010.07168). So a metal's formation energy can be about 0.1 eV too high for each Sn atom, as our fit to measured intermetallics also finds, with a wide scatter. That changes its energy above the hull only where elemental Sn is a competing phase."], "values": {"unscreened_plasma_energy_of_free_electrons_eV": 4.66, "least_unscreened_plasma_energy_over_polarisations_eV": 3.0, "polarisation_of_plasmon_and_onset": "across c", "lowest_plasmon_eV": 18.12, "interband_onset_eV": null, "reflectance_percent": {"450 nm": 47, "550 nm": 46, "633 nm": 47, "650 nm": 48}, "permittivity_at_633_nm": {"ε1": 2.6, "ε2": 16}, "interband_ε2": {"0.5 eV": 48, "0.75 eV": 28, "1 eV": 29, "1.25 eV": 23, "1.5 eV": 19, "2 eV": 15, "3 eV": 15, "5 eV": 12}, "colour_CIELAB": {"L*": 74, "a*": 1, "b*": 0, "C*": 1}, "sunlight_absorbed_by_an_opaque_piece_percent": 45, "daylight_through_a_10_nm_film_percent": 28, "width_of_hyperbolic_range_eV": 0.0, "absorption_of_a_small_sphere_in_water_um2_per_um3": {"400 to 700 nm": 14, "700 to 1350 nm": 6.4}, "mean_interband_ε2_from_800_to_2500_nm": 28}, "structure": {"cell": {"a": 3.301, "c": 14.326}, "sites": [["Hf", "1a", 0, 0, 0], ["Hf", "1a", 0, 0, 0.3337], ["Hf", "1b", "1/3", "2/3", 0.5059], ["Nb", "1b", "1/3", "2/3", 0.8324], ["Sn", "1a", 0, 0, 0.6729], ["Sn", "1b", "1/3", "2/3", 0.1673], ["C", "1c", "2/3", "1/3", 0.4196], ["C", "1c", "2/3", "1/3", 0.9155]], "relaxed_in": "r²SCAN", "starting_structure": "a calculated one from the Open Quantum Materials Database"}, "ground_state": {"method": "r²SCAN", "program": "dft", "energy_above_hull_meV_per_atom": 16, "magnetic_order": "none"}, "notes_on_the_results": {"notes": ["The free electrons' plasma energy is 4.66 eV (5.3 across c and 3.0 along c). The plasmon is given for light polarised across c, where the crystal conducts best. That polarisation's ε₁ first rises through zero at 1.90 eV, but with an ε₂ of 16 that is too damped to count as a plasmon. The lowest zero that is sharp, or has little loss, is the plasmon at 18.12 eV.", "For light polarised across c, the ε₂ of the transitions between bands is already over 1 at 0.3 eV, the lowest energy that is looked at, so no onset is given. A clear window, in which it stays under 1 just above the plasmon, is looked for only where the plasmon lies under 5 eV.", "At 633 nm, depending on the polarisation, it reflects 50% across c and 43% along c, a contrast of 7 points.", "The absorption of a small sphere of it in water has no strong, clear peak between 0.5 and 5 eV, but rises to 44 μm² per μm³ by 5 eV. The sphere's plasmon needs ε₁ near −3.5 and a small ε₂.", "From 3.97 eV to 5.24 eV, ε₁ is negative for one polarisation and positive for another, and that is the widest of several such stretches. But to count as hyperbolic it has to be larger in size than ε₂ in both, and no such range is 0.05 eV wide. Within that stretch it comes nearest at 4.32 eV, where ε is −2.0 + 12i across c and 6.6 + 11i along c."]}, "run_times": {"this_property": ["r²SCAN single point with independent-particle optics (8 atoms, 441 k-points, 126 bands, k·p interpolation between the k-points): 73 s on 4 vCPUs (AMD EPYC)."]}}